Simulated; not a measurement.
{"subject": "Segregation of H to the coincidence interface of Cu(111) with W(110)", "series": ["Guests at the coincidence interface of Cu(111) with W(110), in which the guest changes", "H at the interfaces of Cu (fcc), in which the other material or the faces that meet changes"], "method": "Plane-wave PAW r²SCAN, at a cutoff of 510 eV, with no spin–orbit coupling, zero-point energy or entropy. The periodic cell has 184 sites and one guest for every 1.11 nm² of the interface, 8.8 Å from its images. Its size is fixed, and its second interface, whose atoms are held, is 12.6 Å away across the Cu. The learned potential PET-MAD proposed forms at the interface from 68 starts. r²SCAN relaxed 10 of those forms, mostly the likeliest to be lowest. The perfect crystal, in a cell of 108 sites, was searched likewise. The starts had the guest both on sites and in holes, and an atom that it replaces goes to the perfect crystal. A guest beside a vacancy wasn't tried, and a large one may lie lower there. Nor was it tried on the sites of the W or inside that, where it may lie lower. Relaxations ran to 0.015 eV/Å, looser than the program's default, on 3 k-points with a Gaussian smearing of 0.25 eV. Each energy is a single point on 24 k-points, at a smearing of 0.15 eV, with a search for lower electronic states, extrapolated to no smearing. In those the program solves a few k-points and interpolates to the rest, which isn't its default, and the search's trials take a coarser mesh. The other cells' meshes are about as dense. The other methods are such single points on r²SCAN's lowest structures, scaled to their own volume of Cu: PBEsol (480 eV, lengths × 0.9964) and RPBE (480 eV, lengths × 1.0269). Neighbours are an element's atoms up to 1.25 times as far as its nearest. A segregation energy is a form's energy less that of the guest's lowest form in the perfect crystal, so a negative one means that the interface binds it. Whether the guest would dissolve or precipitate isn't tested.", "known_errors": "In our tests on 6 cases at interfaces, twice the area moved the lowest segregation energy by 0.04 eV on average (8% of the mean size, and at most 0.11 eV), and the change in the work of separation by 0.07 eV on average (8% of the mean size, and at most 0.18 eV). Harder searches on other potentials found a form over 0.05 eV lower, in the bulk or at the interface, in none of 20 random cases, and on the faces in 4 of 20. None of those tests had a compound wire or SiO2. ", "lab_check": "Too few measurements could be compared to pass or fail our segregation energies at interfaces. Against the only one, a loosely measured enthalpy at Al's interface with Al₂O₃, r²SCAN bound the guest too weakly, by 57% of the measured size.", "clean_interface": {"method": "r²SCAN", "surface_cells_of_wire_and_partner": [10, 8], "angle_between_their_shortest_lattice_vectors_deg": 5.3, "wire_strain_percent": 0, "partner_principal_strains_percent": [-0.3, -2.3], "wire_thickness_A": 12.6, "partner_thickness_A": 9.0, "wire_atoms_in_a_full_layer": 20, "wire_atoms_added_at_the_interface": 0, "wires_outer_layers": [{"atoms": 20, "spacing_from_the_partners_first_layer_A": 2.25}], "pairs_across_the_interface": {"Cu-W": {"shortest_A": 2.62, "within_3.53_A": {"pairs_per_nm2": 57.8, "mean_A": 2.87}}}, "work_of_separation_J_m2": 3.78, "work_of_parting_one_layer_within_the_wire_J_m2": 3.18, "found_by": "learned potentials' searches over translations and the number of the wire's atoms, with the lowest forms relaxed in r²SCAN. The orientation and termination were chosen, and the interface was kept sharp."}, "in_the_perfect_crystal": [{"form": "interstitial", "r²SCAN": {"nearest_site_of_the_clean_cell_A": 1.79, "guest_to_neighbours_A": {"Cu": [1.83, 1.83, 1.83, 1.83, 1.83, 1.83]}, "guest_Voronoi_volume_A3": 6.1, "largest_move_of_the_host_A": 0.04, "guest_Bader_charge_e": -0.28}}, {"form": "interstitial", "r²SCAN": {"nearest_site_of_the_clean_cell_A": 1.55, "guest_to_neighbours_A": {"Cu": [1.64, 1.64, 1.64, 1.64]}, "guest_Voronoi_volume_A3": 7.0, "largest_move_of_the_host_A": 0.09, "guest_Bader_charge_e": -0.3, "above_the_lowest_eV": 0.21}}], "at_the_interface": [{"form": "interstitial, on the plane", "such_places_per_nm2": 3.61, "r²SCAN": {"nearest_site_of_the_clean_cell_A": 1.8, "guest_to_neighbours_A": {"Cu": [1.87, 1.93, 2.03], "W": [1.92, 2.0, 2.01]}, "guest_Voronoi_volume_A3": 7.6, "largest_move_of_the_host_A": 0.13, "guest_Bader_charge_e": -0.43, "segregation_energy_eV": -0.3}}, {"form": "interstitial, on the plane", "such_places_per_nm2": 3.61, "r²SCAN": {"nearest_site_of_the_clean_cell_A": 1.79, "guest_to_neighbours_A": {"Cu": [1.86, 1.95, 2.04], "W": [1.92, 2.0, 2.01]}, "guest_Voronoi_volume_A3": 7.7, "largest_move_of_the_host_A": 0.08, "guest_Bader_charge_e": -0.43, "segregation_energy_eV": -0.3}}, {"form": "interstitial, 0.2 Å from the plane, towards the W", "such_places_per_nm2": 3.61, "r²SCAN": {"nearest_site_of_the_clean_cell_A": 1.67, "guest_to_neighbours_A": {"Cu": [1.77, 2.04], "W": [1.9, 1.97, 1.99]}, "guest_Voronoi_volume_A3": 7.9, "largest_move_of_the_host_A": 0.12, "guest_Bader_charge_e": -0.44, "segregation_energy_eV": -0.3}}, {"form": "interstitial, 0.2 Å from the plane, towards the W", "such_places_per_nm2": 3.61, "r²SCAN": {"nearest_site_of_the_clean_cell_A": 1.65, "guest_to_neighbours_A": {"Cu": [1.76, 2.08], "W": [1.9, 1.96, 1.98]}, "guest_Voronoi_volume_A3": 8.0, "largest_move_of_the_host_A": 0.12, "guest_Bader_charge_e": -0.44, "segregation_energy_eV": -0.29}}, {"form": "interstitial, 0.2 Å from the plane, towards the W", "such_places_per_nm2": 3.61, "r²SCAN": {"nearest_site_of_the_clean_cell_A": 1.55, "guest_to_neighbours_A": {"Cu": [1.72], "W": [1.88, 1.93, 1.94]}, "guest_Voronoi_volume_A3": 8.3, "largest_move_of_the_host_A": 0.17, "guest_Bader_charge_e": -0.47, "segregation_energy_eV": -0.28}}, {"form": "interstitial, 0.3 Å from the plane, towards the W", "such_places_per_nm2": 3.61, "r²SCAN": {"nearest_site_of_the_clean_cell_A": 1.5, "guest_to_neighbours_A": {"Cu": [1.7], "W": [1.88, 1.92, 1.93]}, "guest_Voronoi_volume_A3": 8.3, "largest_move_of_the_host_A": 0.22, "guest_Bader_charge_e": -0.47, "segregation_energy_eV": -0.26}}], "lowest_form": {"segregation_energy_eV": {"r²SCAN": -0.3, "PBEsol": -0.27, "RPBE": -0.36}, "agreement": "The methods agree on the sign. In r²SCAN, PBEsol and RPBE the interface binds the guest. They span 0.09 eV, or 25% of the largest."}, "cohesion": {"method": "The cell is parted between its two materials by 13 Å of vacuum, with a dipole correction, and relaxed. The change in the work of separation is the guest's energy on the faces less that in its lowest form at the interface (Rice and Wang's measure), so a positive one strengthens it and a negative one embrittles it. This is ideal brittle parting, with no plasticity, and it matters only as far as the guest gathers there. r²SCAN relaxed 5 of the potential's forms on the faces. The two materials stay joined at the cell's second interface.", "lab_check": "This sort missed its lab check, of the sign of a guest's effect on adhesion. With the guest in the lowest form that counted on either face, r²SCAN (in some cases r²SCAN+rVV10) had the right sign in 12 of 13 cases where it lowers a measured adhesion, and in 6 of 11 where it raises one (3 of 11 before we found values on oxides' faces unsound, and stopped counting them). With the guest kept on the wire's face those were 9 of 13 and 9 of 11. Most of the measurements are loose, and a bare face can be far more reactive than a real one.", "doubts": ["Some of these results are doubtful; see the notes after them."], "with_the_guest_on_the_face_of_the_wire": {"form": "added, 1.0 Å beyond the outermost plane of the face of Cu", "r²SCAN": {"guest_to_neighbours_A": {"Cu": [1.73, 1.73, 1.73]}, "largest_move_of_the_host_A": 0.05, "guest_Bader_charge_e": -0.31, "change_in_work_function_eV": -0.01, "segregation_energy_eV": -0.76}, "change_in_work_of_separation_eV_per_guest": {"r²SCAN": -0.45, "PBEsol": -0.39, "RPBE": -0.29}, "at_this_coverage": {"r²SCAN": {"J_m2": -0.07, "percent_of_the_clean_work": -1.7}}, "agreement": "The methods agree on the sign. In r²SCAN, PBEsol and RPBE it lowers the work of this parting, which isn't the easiest. They span 0.16 eV, or 36% of the largest."}, "with_the_guest_on_the_face_of_the_other_material": {"form": "added, 1.1 Å beyond the outermost plane of the face of W", "r²SCAN": {"guest_to_neighbours_A": {"W": [1.91, 2.04, 2.05]}, "largest_move_of_the_host_A": 0.03, "guest_Bader_charge_e": -0.49, "change_in_work_function_eV": -0.03, "segregation_energy_eV": -1.21}, "change_in_work_of_separation_eV_per_guest": {"r²SCAN": -0.91, "PBEsol": -0.82, "RPBE": -0.8}, "at_this_coverage": {"r²SCAN": {"J_m2": -0.13, "percent_of_the_clean_work": -3.5}}, "agreement": "The methods agree on the sign. In r²SCAN, PBEsol and RPBE it lowers the work of separation of the interface. They span 0.11 eV, or 12% of the largest."}, "notes_on_the_results": {"doubts": ["The clean Cu parts more easily within itself, so this isn't where the joint would break, and its own atoms may also gain by staying on the other face."]}}, "structure": {"about": "The lowest form at the interface, relaxed in r²SCAN, in Å, from the guest outwards. The interface is normal to z.", "cell": [[0.0, 8.758, 0.0], [-12.641, 0.0, 0.0], [0.0, 0.73, 21.605]], "atoms": "H 0.00 0.00 0.00; Cu 1.19 0.69 -1.27; W 0.02 1.59 1.07; Cu -0.13 -1.48 -1.23; W -1.58 -0.64 1.06; W 1.61 -0.61 1.03; Cu -1.44 0.79 -1.19; W 0.02 -2.83 1.04; Cu -0.12 2.97 -1.17; Cu 2.40 -1.67 -1.28; Cu -2.68 -1.52 -1.23; W 0.01 -0.61 3.28; Cu -0.13 1.31 -3.27; Cu 1.15 -0.91 -3.31; W -3.14 1.58 1.02; Cu -1.41 -0.87 -3.28; W 3.18 1.62 1.01; Cu 2.41 2.72 -1.28; Cu 3.66 0.35 -1.26; W -1.57 1.58 3.28; W 1.59 1.59 3.27; Cu -1.42 -3.61 -1.17; Cu 1.15 -3.71 -1.23; Cu -2.69 2.87 -1.23; Cu -3.94 0.51 -1.28; W -1.57 3.75 1.04; W 1.60 3.77 1.02; Cu 2.43 1.23 -3.34; W -3.15 -2.80 1.02; W 3.18 -2.77 1.00; Cu -2.69 1.28 -3.30; Cu -0.13 -3.08 -3.28; W -3.15 -0.60 3.27; W 1.59 -2.79 3.27; W 3.17 -0.58 3.26; W -1.57 -2.80 3.28; W -4.72 -0.58 1.00; W 4.75 -0.56 1.01; Cu 1.14 3.47 -3.30; Cu -1.41 3.50 -3.27; W 0.01 3.77 3.28; Cu 3.69 -1.02 -3.35; Cu 2.42 -3.16 -3.33; Cu -2.68 -3.10 -3.30; Cu -3.96 -0.97 -3.33; Cu -0.14 -0.20 -5.34; Cu 4.92 -1.93 -1.22; Cu 3.65 -4.02 -1.27; Cu 4.92 2.44 -1.22; Cu -5.18 -1.84 -1.27; Cu -3.93 -3.87 -1.28; W 0.01 1.58 5.54; W 1.59 -0.60 5.54; W -1.57 -0.61 5.54; Cu 1.13 1.97 -5.35; Cu -1.40 1.99 -5.33; Cu 2.40 -0.24 -5.39; W -3.15 3.78 3.27; Cu -5.18 2.54 -1.27; W 3.17 3.80 3.26; W -4.73 1.61 3.26; Cu 1.13 -2.40 -5.35; W 4.75 1.62 3.25; Cu -2.67 -0.22 -5.35; Cu 3.69 3.36 -3.35; Cu -1.40 -2.39 -5.33; Cu 4.93 1.13 -3.34; W -4.73 3.80 1.00; W 4.76 3.82 1.01; Cu -3.96 3.41 -3.33; W 0.01 -2.80 5.54; Cu -5.22 1.16 -3.35; Cu 6.20 0.25 -1.21; W -4.73 -2.77 3.26; W 4.75 -2.76 3.25; W -3.15 1.59 5.53; W 3.17 1.61 5.52; W -6.30 1.64 1.01; Cu -0.14 4.18 -5.33; Cu 4.93 -3.24 -3.34; Cu 3.67 1.93 -5.42; W -1.57 3.77 5.54; W 1.59 3.78 5.54; W 3.17 -2.77 5.52; W -6.30 -2.75 1.01; W -3.15 -2.79 5.53; Cu -3.94 1.95 -5.38; Cu 3.66 -2.45 -5.41; Cu -5.22 -3.22 -3.35; Cu 6.17 -1.06 -3.34; Cu -3.94 -2.43 -5.38; W -6.31 -0.57 3.25; Cu 2.40 4.14 -5.38; Cu -2.67 4.16 -5.35; W -4.73 -0.58 5.52; W 4.75 -0.57 5.51; Cu 4.92 -0.27 -5.42; Cu 1.11 0.52 -7.41; Cu -5.21 -0.26 -5.41; Cu 6.20 -4.13 -1.22; Cu -1.41 0.54 -7.40; Cu -0.15 -1.65 -7.40; Cu 6.17 3.32 -3.34; W 0.00 -0.63 7.78; Cu -0.15 2.73 -7.40; Cu 2.37 -1.69 -7.44; Cu -2.67 -1.66 -7.41; W -6.31 3.81 3.25; W -1.58 1.56 7.78; W 1.59 1.58 7.79; W -4.73 3.80 5.52; W 4.75 3.81 5.51; Cu 2.37 2.69 -7.44; Cu 3.64 0.48 -7.47; Cu -2.67 2.71 -7.41; Cu 4.92 4.11 -5.42; W 3.17 -0.57 7.77; W -1.58 -2.82 7.78; W 1.59 -2.80 7.79; Cu 1.11 -3.86 -7.41; W -3.16 -0.61 7.79; Cu -3.93 0.50 -7.44; Cu 6.18 1.92 -5.42; Cu -1.41 -3.84 -7.40; W -6.31 1.62 5.51; Cu -5.21 4.12 -5.41; Cu 6.18 -2.46 -5.42; W 0.00 3.75 7.78; W -6.31 -2.76 5.51; Cu 4.91 -1.73 -7.50; Cu 3.64 -3.90 -7.47; W 3.17 3.81 7.77; W -3.16 3.77 7.79; W 4.74 1.64 7.74; W -4.74 1.62 7.77; Cu -3.93 -3.88 -7.44; Cu -5.20 -1.71 -7.48; Cu 4.91 2.65 -7.50; W 4.74 -2.74 7.74; Cu -5.20 2.67 -7.48; W -4.74 -2.76 7.77; Cu -0.16 1.32 -9.47; Cu 1.08 -0.90 -9.47; Cu -1.40 -0.87 -9.47; Cu 6.17 0.46 -7.50; Cu 2.35 1.23 -9.49; Cu -2.65 1.29 -9.47; Cu -0.16 -3.06 -9.47; W -6.32 -0.55 7.74; Cu -0.15 0.74 10.01; Cu 1.08 3.48 -9.47; Cu -1.40 3.51 -9.47; Cu -1.43 -1.45 10.01; Cu 1.11 -1.55 10.06; Cu 3.63 -1.02 -9.53; Cu 2.35 -3.15 -9.49; Cu -2.65 -3.09 -9.47; Cu -3.92 -0.96 -9.49; Cu 2.36 0.47 10.07; Cu -2.69 0.64 10.06; Cu 6.17 -3.92 -7.50; Cu 1.11 2.83 10.06; Cu -1.43 2.93 10.01; Cu -0.15 -3.64 10.01; W -6.32 3.83 7.74; Cu 3.63 3.36 -9.53; Cu 3.61 -1.88 10.01; Cu 4.90 1.14 -9.56; Cu -3.92 3.42 -9.49; Cu -5.19 1.17 -9.53; Cu 3.61 2.49 10.01; Cu -3.93 -1.72 10.07; Cu 2.36 -3.91 10.07; Cu -2.69 -3.74 10.06; Cu 4.89 0.20 9.94; Cu -3.93 2.66 10.07; Cu 4.90 -3.24 -9.56; Cu -5.18 0.31 10.01; Cu -5.19 -3.21 -9.53; Cu 6.17 -1.05 -9.56; Cu 6.17 3.33 -9.56; Cu 6.18 -1.99 9.94; Cu 6.18 2.39 9.94; Cu 4.89 4.57 9.94; Cu -5.18 4.68 10.01"}, "run_times": ["relaxations with the learned potential PET-MAD, which propose the guest's sites, 4 runs (108 to 184 atoms): 102 to 417 s each on 16 vCPUs (AMD EPYC, Intel Xeon).", "r²SCAN relaxation, 4 runs (108 to 109 atoms): 88 to 108 s each on 8 vCPUs (AMD EPYC).", "r²SCAN single point, with a search for lower electronic states, in the DFT code (108 atoms): 36 s on one H200.", "r²SCAN single point, with a search for lower electronic states, in the DFT code, 2 runs (109 atoms): 390 to 593 s each on 16 vCPUs (AMD EPYC, Intel Xeon).", "PBEsol stresses of the perfect crystal, for its lattice, in the DFT code (1 atoms): 4 s on 16 vCPUs (AMD EPYC).", "PBEsol single point, with a search for lower electronic states, in the DFT code, 2 runs (108 to 109 atoms): 22 s each on one H200.", "RPBE stresses of the perfect crystal, for its lattice, in the DFT code (1 atoms): 5 s on 16 vCPUs (AMD EPYC).", "RPBE single point, with a search for lower electronic states, in the DFT code (109 atoms): 28 s on one H200.", "RPBE single point, with a search for lower electronic states, in the DFT code, 6 runs (108 to 185 atoms): 30 to 49 s each on one H100.", "r²SCAN relaxation, 12 runs (184 to 185 atoms): 185 to 1,074 s each on 16 vCPUs (AMD EPYC, AMD EPYC 9755, Intel Xeon, Intel Xeon 6975P-C).", "r²SCAN relaxation, 7 runs (184 to 185 atoms): 14 to 24 s each on one H100.", "r²SCAN single point, with a search for lower electronic states, in the DFT code, 2 runs (184 atoms): 1,142 to 1,214 s each on 32 vCPUs (AMD EPYC 9755, Intel Xeon).", "r²SCAN single point, with a search for lower electronic states, in the DFT code, 9 runs (185 atoms): 58 to 102 s each on one H100.", "PBEsol single point, with a search for lower electronic states, in the DFT code, 5 runs (184 to 185 atoms): 31 to 42 s each on one H100."]}